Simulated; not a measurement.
{"property": "adsorption energy", "adsorbate": "SiH3(NMe2)", "adsorbate_name": "(dimethylamino)silane", "adsorbate_formula": "C2H9NSi", "surface": "bare C54-TiSi₂(001)", "series": ["Adsorption of the dimethylaminosilanes on bare C54-TiSi₂(001), changing the number of amino groups", "Adsorption of the monoaminosilanes on bare C54-TiSi₂(001), changing the amino group", "Adsorption of SiH3(NMe2) on bare silicides and aluminides, changing the compound"], "definition": "The energy of the slab with one adsorbate, less those of the relaxed clean slab and the free adsorbate, so that a negative one means binding. It has no zero-point, thermal or spin–orbit term.", "method": "Plane-wave PAW DFT, with a dipole correction and Gaussian smearing of 0.2 eV, extrapolated to none. r²SCAN+rVV10 relaxed the slabs at a cutoff of 570 eV with a shifted 2×2 mesh, and their energies are single points with a Γ-centred 3×3 mesh. rev-vdW-DF2, vdW-DF2 and optB88-vdW each relaxed the lowest structure and its references again, with no search of its own (so a looser form may be lower in it) and with the slab scaled to its own lattice, at 510 eV (570 for vdW-DF2 and optB88-vdW). The free adsorbate is in a box, at Γ with 0.01 eV of smearing, relaxed from a conformer that the learned potential OrbMol chose. The DFT code's cutoffs are the middle of a smooth edge, and its single points have its search for lower electronic states. The slab's runs have no spin.", "slab": "The slab was cut from the bulk crystal, with 4 atomic layers. The lowest 2 are held at the bulk's places. Its cell has 32 Ti and 64 Si, and one adsorbate on one side, which is 0.64 per nm².", "search": "The learned potential PET-MAD with D3 and another learned potential proposed poses from 240 starts and 48 further moves. DFT took a few steps in 10 trials, and went on to relax 2. The search was for the whole molecule, and didn't look for its reactions, whose products may lie much lower. Starts were put in contact, so a barrier may lie between the gas and a structure here.", "known_errors": "This sort of face wasn't checked against measurements. On others r²SCAN+rVV10 mostly bound small adsorbates too strongly, with mean errors of 23% for atoms, radicals and CO on bare metals, 31% for other molecules there and 41% on bare conducting compounds. Against the RPA on its own structures, on Cu, Ru, Mo and TiN, r²SCAN+rVV10 bound molecules more strongly by 0.42 eV on average (44%, in 38 cases), and atoms and radicals by 0.45 eV (12%, in 17). rev-vdW-DF2 did so by 21% and 13%. In 70 random cases, two searches that were at least as thorough as this one differed by over 0.05 eV in five (by up to 1.2 eV, or about 50%), and in a sixth only one of them found a minimum with the molecule whole. So a lower structure is missed in a few per cent or more. In 25 cases, 1.3 to 2 times the area moved the energy by 0.02 eV on average (1%), and 0.19 at most. On ten metallic faces two more held layers moved CO's and O's energies by 0.06 eV on average (2%), and by 0.13 at most.", "notes": ["This four-layer slab takes a slight (2×1) distortion, which is calculated and not a measured one.", "The energies here count from a higher, metastable form."], "doubts": ["Some of these results are doubtful; see the notes after them."], "adsorption_energy_eV": {"r²SCAN+rVV10": -1.71, "rev-vdW-DF2": -1.64, "vdW-DF2": null, "optB88-vdW": -1.7}, "why_null": {"vdW-DF2": "The slab doesn't keep its form in that functional, where atoms of the clean one moved by up to 1.0 Å."}, "agreement": "The 3 functionals agree on the sign. They span 0.07 eV, or 4% of r²SCAN+rVV10's value.", "log10_of_the_desorption_rate_per_s": {"about": "Only an estimate, which takes the binding energy for the barrier. Its prefactor of 1e16 per second is assumed, and could be off by two or three powers of ten. Each 0.1 eV of error in the energy is about another, and r²SCAN+rVV10 mostly binds too strongly, so the true rate is probably higher, and may lie outside the range. A reaction may come first.", "150 °C": {"r²SCAN+rVV10": -4, "range_over_the_functionals": [-4, -4]}, "300 °C": {"r²SCAN+rVV10": 1, "range_over_the_functionals": [1, 2]}}, "in_r²SCAN+rVV10": {"geometry": {"about": "A bond here is a distance within 0.4 Å of the sum of two covalent radii, or 0.3 Å with H.", "binding": "Its N is bonded to 1 Ti of the surface; 1 of its H is bonded to 1 Ti of the surface; its Si is bonded to 1 Ti of the surface. Within the slab 3 Si–Si bonds formed.", "bonds_to_the_surface": {"adsorbate N (which had bonds to 2 C and 1 Si) to surface Ti": {"ang": [2.21], "bond_index_ICOBI": [0.43]}, "adsorbate H (which had bonds to 1 Si) to surface Ti": {"ang": [1.82], "bond_index_ICOBI": [0.36]}, "adsorbate Si (which had bonds to 3 H and 1 N) to surface Ti": {"ang": [2.68], "bond_index_ICOBI": [0.35]}}, "height_of_its_lowest_Si_over_the_outermost_Si_and_Ti_ang": 2.2, "its_most_changed_bonds_free_and_adsorbed_ang": {"Si–N": [[1.717, 1.98]], "Si–H": [[1.483, 1.742], [1.483, 1.499], [1.496, 1.497]], "C–N": [[1.45, 1.482], [1.45, 1.481]]}, "angles_free_and_adsorbed_deg": {"at its bonded N": [[112.9, 120.3, 120.3], [105.7, 109.2, 109.8]]}, "largest_move_in_the_slab_but_for_H_ang": {"Si": 0.45}, "shortest_distance_to_its_periodic_images_ang": 7.28}, "parts_of_the_energy_eV": {"straining_the_slab": 0.41, "straining_the_adsorbate": 3.02, "joining_the_two_in_those_shapes": -5.14}, "rVV10's_term_within_the_whole_eV": -0.45, "bader_charges_e": {"net_on_the_adsorbate's_atoms": -0.68, "at_its_closest_bonds_before_and_after": {"adsorbate N (which had bonds to 2 C and 1 Si)": [-1.54, -1.38], "adsorbate H (which had bonds to 1 Si)": [-0.7, -0.63], "adsorbate Si (which had bonds to 3 H and 1 N)": [2.9, 2.06], "surface Ti": [1.23, 1.39]}}, "dipole_of_the_free_adsorbate_debye": 1.03, "work_function_clean_and_covered_eV": [3.84, 3.87], "d_band_centre_of_the_clean_site_from_the_fermi_level_eV": {"Ti": 0.96}, "other_relaxed_structures": [{"binding": "Its N is bonded to 1 Ti of the surface; 1 of its H is bonded to 1 Ti of the surface; its Si is bonded to 1 Si and 1 Ti of the surface.", "closest_bonds": ["adsorbate N (which had bonds to 2 C and 1 Si) to surface Ti, 2.16 Å", "adsorbate H (which had bonds to 1 Si) to surface Ti, 1.84 Å"], "energy_from_the_same_zero_eV": -1.59}], "structure": {"about": "In Å, from the slab's nearest atom, with z along the outward normal.", "cell_ang": [[12.547, 0.0, 0.0], [-1.763, 12.492, 0.0], [0.0, 0.0, 27.0]], "adsorbate": ["Si -1.61 -0.57 2.07", "H -1.87 0.63 2.93", "H 0.02 -0.01 1.82", "H -1.06 -1.63 2.96", "C -3.49 -2.52 2.90", "N -3.46 -1.25 2.14", "C -4.31 -0.30 2.90", "H -4.50 -2.94 2.90", "H -3.18 -2.34 3.94", "H -2.81 -3.24 2.46", "H -5.36 -0.64 2.90", "H -3.97 -0.24 3.94", "H -4.27 0.69 2.47"], "nearest_atoms_of_the_slab": ["Ti 0.00 0.00 0.00", "Ti -4.15 -1.51 0.05", "Si -2.47 0.77 -0.17", "Si -1.46 -2.17 -0.17", "Si -5.02 0.95 -0.19", "Si -3.31 -4.21 -0.11", "Si 1.05 -2.45 -0.14", "Si -6.88 -1.11 -0.09", "Si -6.03 -3.49 -0.09", "Si 1.80 2.18 -0.16", "Si -0.77 2.83 -0.05", "Si 3.06 -0.55 -0.17", "Ti -0.60 -4.66 -0.15", "Ti -3.41 3.23 -0.17"]}}, "as_the_other_functionals_relaxed_it": {"rev-vdW-DF2": {"lattice_longer_by_percent": 0.6, "binding": "Its N is bonded to 1 Ti of the surface; 1 of its H is bonded to 1 Ti of the surface; its Si is bonded to 1 Ti of the surface.", "bond_from_its_N_to_Ti_ang": 2.22}, "optB88-vdW": {"lattice_longer_by_percent": 1.0, "binding": "1 of its H is bonded to 1 Ti of the surface; its N is bonded to 1 Ti of the surface; its Si is bonded to 1 Ti of the surface. Within the slab 3 Si–Si and 2 Si–Ti bonds opened and 3 Si–Si bonds formed.", "bond_from_its_H_to_Ti_ang": 1.82}}, "orbital_levels_from_the_vacuum_eV": {"about": "An empty level within 1.2 eV of the vacuum is left out.", "r²SCAN+rVV10": {"free_adsorbate": {"highest_filled": -5.36}}}, "notes_on_the_results": {"doubts": ["In optB88-vdW the adsorbate moved the slab otherwise than in r²SCAN+rVV10, by up to 0.9 Å."]}, "runs_below": "They are those on the slab with its adsorbate, and any that ran out of memory. The references' had like inputs, and are left out with their warnings. The first steps were stopped after six on purpose, which the DFT code can call a failure.", "run_times": ["relaxations with a learned potential, and not DFT (109 atoms): 36 s on one shared H100.", "search for poses with the learned potential PET-MAD-S 1.6.0 and D3 (109 atoms): 695 s on 16 vCPUs (Intel Xeon).", "r²SCAN+rVV10 first steps from several poses in the DFT code, 3 runs (109 atoms): 510 to 769 s each on 8 vCPUs (AMD EPYC).", "r²SCAN+rVV10 relaxation (109 atoms): 201 s on 8 vCPUs (AMD EPYC).", "r²SCAN+rVV10 single point, 2 runs (109 atoms): 180 to 347 s each on 16 vCPUs (AMD EPYC).", "rev-vdW-DF2 relaxation (109 atoms): 198 s on 8 vCPUs (AMD EPYC).", "rev-vdW-DF2 single point (109 atoms): 44 s on 16 vCPUs (AMD EPYC).", "vdW-DF2 relaxation (109 atoms): 490 s on 8 vCPUs (AMD EPYC).", "vdW-DF2 single point (109 atoms): 63 s on 16 vCPUs (AMD EPYC).", "optB88-vdW relaxation (109 atoms): 430 s on 8 vCPUs (AMD EPYC).", "optB88-vdW single point (109 atoms): 62 s on 16 vCPUs (AMD EPYC)."]}